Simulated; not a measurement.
{"formula": "Ba2Ag3AlSn4", "space_group": "P-4m2", "property": "surface energy and work function", "of": {"face": "(0 0 1)", "terminations": ["half a plane of Ba, with Sn at 1.39 Å beneath it as cut", "half a plane of Ba, with Ag at 1.39 Å beneath it as cut"]}, "method": {"name": "r²SCAN on a slab", "program": "dft", "known_error": "In our r²SCAN tests, work functions were 0.2 eV too low on average and up to 0.7 (37 faces of 16 crystals), and five elements' mean surface energies within 21% of measurement; compounds' are untested."}, "notes": ["The surface stress is rough: in our test on one face of a metal, it went from 0.8 to 1.9 N/m with the mesh and the thickness.", "The cut leaves half of one plane on each side, and a face that ends in a whole plane can have very different values.", "The cut breaks 18.1 Ba–Sn (3.60 to 3.86 Å), 13.6 Ba–Ag (3.60 to 3.79 Å), 4.5 Ag–Sn (2.78 Å) and 4.5 Ba–Al (3.79 Å) bonds per nm², for the two new faces together.", "The slab's two sides differ, so its energy and stress are their means, and any pair of numbers is in the order of the terminations.", "The slab is bare and stoichiometric. A learned potential (PET-OMat) chose its cut and starting positions, from which r²SCAN relaxed it, with its middle held. A reconstruction may have been missed, and no other thickness was tried.", "The values leave out spin–orbit coupling."], "structure": {"cell": {"a": 4.7, "c": 12.071}, "sites": [["Ba", "2g", 0, 0.5, 0.2464], ["Ag", "1a", 0, 0, 0], ["Ag", "2g", 0, 0.5, 0.638], ["Al", "1b", 0.5, 0.5, 0], ["Sn", "1c", 0.5, 0.5, 0.5], ["Sn", "1d", 0, 0, 0.5], ["Sn", "2g", 0, 0.5, 0.8686]], "relaxed_in": "r²SCAN", "starting_structure": "a calculated one from the Alexandria database", "slab": {"atoms": 20, "thickness_A": 12.1, "surface_cell": {"a": 6.65, "b": 6.65, "gamma": 90.0}}}, "values": {"mean_surface_energy_J_per_m2": 0.9, "work_function_eV": [2.41, 1.69], "mean_tensile_surface_stress_averaged_over_directions_N_per_m": -0.1, "outer_atoms_move_out_from_slab_middle_A": [{"Ba": -0.26}, {"Ba": -0.42}]}, "ground_state": {"method": "r²SCAN", "program": "dft", "energy_above_hull_meV_per_atom": 15, "magnetic_order": "none"}, "notes_on_the_results": {"notes": ["Another cut of this face gives 0.77 J/m², as the mean of its two sides."]}, "run_times": {"this_property": ["The learned potential PET-OMat, first guess at the structure, which DFT may not use (10 atoms): 6 s on 4 vCPUs (AMD EPYC).", "The learned potential PET-OMat, screening and relaxations of candidate slabs, 3 runs (at most 112 atoms): from 25 s (1 face) to 5.3 min (13 faces) on 16 vCPUs, summing to 6.2 min.", "r²SCAN relaxation in a fixed cell, 4 runs (cell with vacuum): from 18 s (10 atoms, 64 k-points, 4 steps) to 3.3 min (40 atoms, 18 k-points, 8 steps) on 16 vCPUs (Intel Xeon), summing to 6.0 min.", "r²SCAN single point, 7 runs: from 12 s (10 atoms, 864 k-points) to 2.2 min (40 atoms, 36 k-points, cell with vacuum) on 16 vCPUs (Intel Xeon), summing to 6.6 min.", "r²SCAN single point (10 atoms, 144 k-points, cell with vacuum): 74 s on 4 vCPUs (Intel Xeon).", "Together these used 5.1 vCPU-hours.", "These runs were for 4 cuts of its faces together."]}}